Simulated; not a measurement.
{"formula": "Ba3CaSi2", "space_group": "Ibam", "property": "point defect", "of": {"defect": "B on Si's site"}, "method": {"name": "HSE06 supercell at one k-point, with the atoms held where r²SCAN left them after a search in PBEsol, and corrected for its size", "program": "VASP 6.6.1, with our DFT code for the band gap and the permittivities, our DFT code for the step to the valence-band top, and pydefect 0.10.1 for the correction", "known_error": "Only two deep acceptors' levels were checked, which were 0.06 and 0.13 eV deeper than measured. Any check of this hybrid's levels against measurement, here or in the notes, used r²SCAN's step from the supercell's highest filled level to the valence-band top. None was repeated with the hybrid's own step, which is used here. That step is calculated in our DFT code, and is taken to be the same in VASP."}, "notes": ["Charges from +3 to −1 were calculated, in a supercell of 48 atoms whose images lie 10.6 Å apart. There, at one mean-value k-point, away from Γ, VASP relaxed 19 defect structures with PBEsol, and then, with r²SCAN, the best at each charge that the defect held. A relaxation stops, often at its first step in the second functional, once it is predicted to gain under 4 meV more in the first or 8 meV in the second, and that gain is counted. One that runs out of steps may have up to 50 meV left. The size correction (after Kumagai and Oba) uses a static permittivity of 21 to 63 by axis, from our DFT code's perturbation theory with r²SCAN. That functional gives this crystal a direct gap of only 0.15 eV, so the permittivity is a rough one, from a coarse k-mesh that avoids the points of high symmetry."], "caution": "Some of these results are doubtful; see the notes after them.", "structure": {"cell": {"a": 7.693, "b": 16.066, "c": 7.276}, "sites": [["Ba", "4a", 0, 0, 0.25], ["Ba", "8j", 0.204, 0.313, 0], ["Ca", "4b", 0.5, 0, 0.25], ["Si", "8j", 0.2225, 0.6131, 0]], "relaxed_in": "r²SCAN", "starting_structure": "a calculated one from the Alexandria database"}, "values": {"host_band_gap_eV": 0.34, "stable_charges": [2, 0, -1], "transition_levels": [{"charges": "+2/0", "above_valence_band_eV": 0.01, "below_conduction_band_eV": 0.33}, {"charges": "0/-1", "above_valence_band_eV": 0.33, "below_conduction_band_eV": 0.01}]}, "ground_state": {"method": "r²SCAN", "program": "our DFT code", "energy_above_hull_meV_per_atom": 44, "magnetic_order": "none"}, "notes_on_the_results": {"notes": ["VASP then ran HSE06 on six of the defect's structures and on the perfect cell, with the atoms held. Those are the states that were stable in r²SCAN or might become so, and the hybrid hasn't tested any other charge. The valence-band top is the perfect cell's highest level, moved by HSE06's own step from its k-point to the true top, and the gap of 0.3 eV is HSE06's by our DFT code. The step from the perfect cell's highest filled level to the valence-band top is 0.46 eV, by two HSE06 runs in our DFT code on r²SCAN's structures: the perfect supercell at its one k-point, and the crystal's own cell on a k-mesh. Having only one k-point shifts that level, usually downwards through the exact exchange, and counting the step from it cancels that error.", "As the Fermi level rises through the gap, the defect's charge goes from +2 to 0, then −1. (+2/0) lies 0.01 eV above the valence-band top and 0.33 eV below the conduction-band bottom. It takes more than one electron at once (negative U), and there the charge +1 lies 0.15 eV higher. (0/−1) lies 0.33 eV above the valence-band top and 0.01 eV below the conduction-band bottom.", "Counting from the valence-band top, the study from r²SCAN's energies, in the same gap, has (+2/0) at 0.01 eV.", "At a charge of −1, it has 2 Ca at 2.79 to 2.82 Å and 5 Ba at 3.09 to 3.97 Å, where Si had 2 Ca at 3.09 Å and 6 Ba at 3.26 to 3.83 Å (of which 1 Ba is now 4.05 Å away). At a charge of 0, with one unpaired electron and 57% of the atoms' spin on one B, it has 2 Ca at 2.84 Å and 5 Ba at 3.09 to 4.00 Å, where Si had 2 Ca at 3.09 Å and 6 Ba at 3.26 to 3.83 Å (of which 1 Ba is now 4.08 Å away). At a charge of +2, with one unpaired electron and 40% of the atoms' spin on one B, it has 1 Si at 1.93 Å, 1 Ca at 2.77 Å and 3 Ba at 2.96 to 3.37 Å, where Si had 2 Ca at 3.09 Å and 6 Ba at 3.26 to 3.83 Å (of which 3 Ba are now 5.22 to 5.67 Å away and 1 Ca is now 5.15 Å away), and lies 3.4 Å off the site, and one Ba atom has moved 1.0 Å off its site.", "That near the valence-band top, and at so high a charge, (+2/0) may not lie in the gap at all, given the error of the correction for the cell's size.", "At a charge of +2 it has moved so far that it is really an interstitial beside a vacancy. Only the nearest neighbours are listed, so longer bonds may be left out.", "The level (0/−1) lies so near the conduction-band bottom that the charge −1 may not be stable.", "The remaining notes are on the crystal's structure and ground state.", "In r²SCAN, a gap as narrow as this crystal's is often half the real one, or less."]}, "run_times": {"this_property": ["Our DFT code, r²SCAN single point, 2 runs (12 atoms): 5 s (24 k-points) and 9 s (96 k-points) on 4 vCPUs (AMD EPYC).", "Our DFT code, HSE06 single point with band energies, 3 runs (12 atoms, 32 k-points): from 2.4 min to 3.3 min (both of those: bands at 4 k-points) on 16 vCPUs, summing to 8.3 min.", "Our DFT code, r²SCAN single point with band energies (12 atoms, 48 k-points, bands at 4 k-points): 17 s on 4 vCPUs (Intel Xeon).", "Our DFT code, r²SCAN DFPT permittivity and Born charges with their ground state (12 atoms, 16 k-points): 2.3 min on 16 vCPUs (AMD EPYC).", "Our DFT code, r²SCAN DFPT Γ-point phonons with their ground state (12 atoms, 16 k-points): 9.3 min on 16 vCPUs (Intel Xeon).", "pydefect, finite-size charge corrections, 31 runs: 2 to 4 s each on 4 vCPUs (AMD EPYC), summing to 85 s.", "Our DFT code, HSE06 single point of the perfect supercell for the step to the valence-band top (48 atoms, 1 k-point): 16 s on 16 vCPUs (Intel Xeon).", "Our DFT code, HSE06 single point with band edges for the step to the valence-band top (12 atoms, 48 k-points): 13 s on 16 vCPUs (Intel Xeon).", "Its runs, timed or not, include those on the perfect crystal, and the semilocal search for the defect's structures."]}}